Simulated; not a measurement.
{"formula": "Zr6FeSi2", "space_group": "P-62m", "property": "magnetocrystalline anisotropy and orbital moments", "method": {"name": "r²SCAN with spin–orbit coupling, in the projected form, by second variation, summed by tetrahedra", "program": "dft", "known_error": "On 20 ferromagnetic metals in our tests, given their measured structures and orders, it had the measured easy direction for 16 and the anisotropy constant within a factor of two for 10, but another order can reverse its sign. r²SCAN has no unique form for spins that can tilt. On 60 random magnets with small cells, in the DFT code but with smearing, older PAW data and coarser k-meshes, the spin–orbit part in its multicollinear form, which we trust less, differed from the projected form's by a median of 21%, and had the other sign for 6. In the projected form, second variation came within 10% of self-consistent runs for 56 of the 58 of those that had both."}, "notes": ["The anisotropy is for 0 K, and includes the dipolar energy. We haven't tested the orbital moments against measurements.", "An element's sites are numbered as they come in the structure.", "The remaining notes are on the crystal's structure and ground state.", "r²SCAN puts the magnetic metals Cr, Fe and Co too low in energy beside many of their compounds, so one that has been made can seem unstable, most of all where that element is among its competing phases.", "r²SCAN can give a metal moments that are too large, or that the real one lacks, and can choose the wrong order."], "caution": "The crystal's structure or ground state is in some doubt; see the notes after the results.", "structure": {"cell": {"a": 7.453, "c": 3.649}, "sites": [["Zr", "3f", 0.4127, 0, 0], ["Zr", "3g", 0.7495, 0, 0.5], ["Fe", "1a", 0, 0, 0], ["Si", "2d", "1/3", "2/3", 0.5]], "relaxed_in": "r²SCAN", "starting_structure": "a calculated one from the Alexandria database"}, "values": {"anisotropy_constant_MJ_per_m3": 0.066, "anisotropy_energy_meV_per_magnetic_atom": 0.072, "easy_axis": "c", "direction_is_clear_of_the_k_point_error": true, "spin_magnetisation_T": 0.17, "orbital_moments_μB": {"spins along c": {"Zr1": -0.002, "Fe": 0.044}, "spins along a": {"Zr1": -0.007, "Fe": 0.034}}}, "ground_state": {"method": "r²SCAN", "program": "dft", "energy_above_hull_meV_per_atom": 101, "magnetic_order": "ferromagnetic", "kind_of_order_is_decided_in_this_method": false}, "notes_on_the_results": {"notes": ["Spin–orbit coupling is added to the collinear state by second variation. In r²SCAN the spin moments within atomic spheres are Zr1 0.12, Fe 2.00 μB.", "The easy axis is c. Spins at right angles to it, along a, cost 0.072 meV per magnetic atom more, so K = 0.066 MJ/m³, to within about 0.011 from the k-points and how they are summed.", "In meV per magnetic atom, the energy along a less that along c is made of +0.090 from spin–orbit coupling in second variation with smearing, −0.020 from removing the smearing and +0.002 from the dipolar fields between the atoms (without a sample's shape). Half the change in each element's spin–orbit energy is Zr +0.027, Fe +0.069, Si −0.004. That splits what two elements cause together equally between them, and would add up to the first part if second order were exact.", "Orbital moments are means over a site's atoms, projected on orthogonalised (Löwdin) atomic orbitals, in second variation, and positive where parallel to the atom's spin.", "The anisotropy field 2|K|/M would be 0.97 T and the hardness 1.68, but no field, magnetic hardness or energy product is given as a value where μ₀M is under 0.2 T.", "The dipolar part is summed over the spin density of the run without spin–orbit coupling. It leaves out each atom's field on itself, taking an atom to be all the points that lie nearest to it. With touching spheres as the atoms, it would be +0.000 meV per magnetic atom, in place of +0.002.", "In its projected form, r²SCAN sees the spin density only along the direction that is being tested, so a tilt of the spins away from that direction has no exchange field.", "The finest k-mesh has 2,000 points. The directions' energies are summed on it by tetrahedra, which have no smearing but converge more slowly with the k-mesh. The density, the spin and orbital moments and the elements' shares have a Gaussian smearing of 0.1 eV. The PAW data and the cutoff, of 561 eV, are the defaults of the DFT code.", "The remaining notes are on the crystal's structure and ground state.", "The magnetic order is undecided, since the lowest states are too close to rank with confidence."]}, "run_times": {"this_property": ["r²SCAN single point (9 atoms, 250 k-points, spin-polarised): 62 s on 4 vCPUs (Intel Xeon).", "NumPy and SciPy, dipolar sum over the spin density: 10 s on 4 vCPUs (Intel Xeon).", "r²SCAN single point with force-theorem magnetic anisotropy, continued from the converged state (9 atoms, 250 k-points, 2,000-point k-mesh for the non-self-consistent bands, spin-polarised): 6.7 min on 4 vCPUs (Intel Xeon).", "Together these used 32 vCPU-minutes."]}}